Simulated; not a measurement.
{"formula": "Ba2La3Si3O12F", "space_group": "P6_3/m", "property": "orbital make-up of the electronic states", "method": {"name": "r²SCAN, with Löwdin's projections of the states", "program": "our DFT code", "known_error": "In our tests on 61 crystals, our DFT code and VASP agreed within 0.05 eV on a centre and 1 point on a share nine times in ten, but another choice of orbitals often changes a share by 10 to 60% of itself, and typically moves a centre by 0.1 eV, or by 0.3 for an early metal's d and 0.7 for a metal's p."}, "notes": ["Our DFT code projects the states on free atoms' orbitals, made orthogonal by Löwdin's method, and our own script averages over energy, so counts and shares are approximate.", "A shell's centre is the mean energy of the middle 80% of its filled states, over all its element's atoms, and its marks are the means around their 10% and 90% points. Its count includes its share of the bonds, so a formally empty shell has one too.", "What a shell has below the lowest energy that is counted, as in the 2s bands of N, O and F, is left out, so its count can be short.", "Energies are from the valence-band top, and states are counted down to −12 eV, or −17 for Ba 5p. A shell may have gaps between its marks, so its centre is a mean and needn't be a level. Weight in a distant band can pull a mark far out, and the centre too.", "The shares of the highest filled and the lowest empty state are means over any states that are degenerate with them. Those within 0.3 eV can differ, since a flatter band nearby can outweigh that state.", "The rest of the states lies in shells that aren't named, such as most elements' outer s, or in no orbital, as between the atoms. Most metals' empty p shells aren't projected on, so their neighbours' counts and shares take in part of that weight.", "The empty d shell of Ba is projected on for the shares, and not for the counts.", "The d shells of Ba and La are wide enough to take in part of the neighbours' states, so their weight in the filled states can be too high.", "The f shell of La is empty in the free atom, so its count is mixed in from other states, and its weight in the filled states depends much on the projection.", "r²SCAN puts the empty f levels of La too low, so their share of the lowest empty states can be too high.", "These states are calculated without spin–orbit coupling, which would split Ba 5p.", "The remaining notes are on the crystal's structure and ground state.", "The gap in r²SCAN is typically 20 to 30% too narrow, by our tests."], "structure": {"cell": {"a": 9.937, "c": 7.395}, "sites": [["Ba", "4f", "1/3", "2/3", 0.0029], ["La", "6h", 0.2566, 0.0071, 0.25], ["Si", "6h", 0.0193, 0.638, 0.25], ["O", "6h", 0.0906, 0.5211, 0.25], ["O", "6h", 0.457, 0.2882, 0.25], ["O", "12i", 0.0866, 0.7555, 0.0752], ["F", "2a", 0, 0, 0.25]], "relaxed_in": "r²SCAN", "starting_structure": "a calculated one from the Open Quantum Materials Database"}, "values": {"filled_shells": {"Ba 5p": {"electrons_per_atom": 5.9, "centre_eV": -9.98, "lower_mark_eV": -10.3, "upper_mark_eV": -8.4}, "La 5d": {"electrons_per_atom": 1.1, "centre_eV": -2.6, "lower_mark_eV": -4.5, "upper_mark_eV": -0.8}, "La 4f": {"electrons_per_atom": 0.2, "centre_eV": -1.64, "lower_mark_eV": -3.9, "upper_mark_eV": -0.4}, "Si 3p": {"electrons_per_atom": 0.9, "centre_eV": -3.38, "lower_mark_eV": -3.9, "upper_mark_eV": -2.3}, "O 2p": {"electrons_per_atom": 5.1, "centre_eV": -1.83, "lower_mark_eV": -4.2, "upper_mark_eV": -0.4}, "F 2p": {"electrons_per_atom": 5.5, "centre_eV": -3.76, "lower_mark_eV": -4.1, "upper_mark_eV": -3.0}}, "shares_within_0.3_eV_of_the_valence_band_top_percent": {"O 2p": 94, "Ba 5d": 1, "La 4f": 1, "La 5d": 1, "the rest": 3}, "shares_within_0.3_eV_of_the_conduction_band_bottom_percent": {"La 4f": 93, "La 5d": 4, "Ba 5d": 1, "O 2p": 1, "the rest": 1}, "shares_of_the_highest_filled_state_percent": {"O 2p": 96, "La 4f": 1, "the rest": 2}, "shares_of_the_lowest_empty_state_percent": {"La 4f": 80, "La 5d": 5, "the rest": 14}}, "ground_state": {"method": "r²SCAN", "program": "our DFT code", "energy_above_hull_meV_per_atom": 0, "magnetic_order": "none"}, "notes_on_the_results": {"notes": ["The highest energy at which Ba 5p holds most of the states is −9.55 eV, and the next band begins 4.00 eV above that."]}, "run_times": {"this_property": ["Our DFT code, r²SCAN single point with density of states, 2 runs (42 atoms, 36 k-points, 392-point k-mesh for the density of states): 55 to 64 s each on 16 vCPUs (AMD EPYC).", "Of these, the runs added for the analysis of the shells (methods run: r²SCAN) used 17 vCPU-minutes.", "Of these, the runs added for the analysis of the band edges (methods run: r²SCAN) used 15 vCPU-minutes.", "A calculation may also rest on runs that weren't added for it."]}}